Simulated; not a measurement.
{"formula": "Tl2Sc2NpS6", "space_group": "C2/m", "property": "electric field gradients and quadrupole couplings", "method": {"name": "r²SCAN+rVV10", "program": "dft", "known_error": "In our tests on 74 crystals, none a known magnet or with a U, 83 quadrupole couplings lay typically 10% from the measured ones, but small ones can be far off, and in four salts with nearly degenerate d orbitals Fe's Mössbauer splittings were mostly 1.6 to 3 times too large."}, "notes": ["The gradients are for atoms at rest. Vzz is the tensor's principal value of largest size. A coupling is the size of eQVzz/h, for the isotope's tabulated quadrupole moment Q (Stone, IAEA, INDC(NDS)-0833, 2021). A site's number counts its element's sites in the structure's order.", "Spin–orbit coupling is left out, which can move the gradients at and beside Tl and Np. In our tests it moved some heavy elements' by next to nothing, and Bi's in Bi₂Se₃ by over half.", "We haven't compared a gradient at Tl with measurement, so the known error doesn't cover it.", "The gradients are those of the magnetic state, whose order, uneven filling of the orbitals or slight distortion can give a site a gradient or an asymmetry that the structure's symmetry forbids. Where it makes a site's atoms differ, the largest is given. An NQR line leaves out the hyperfine field of that order, which would split it.", "The remaining notes are on the crystal's structure and ground state.", "A partly filled 5f shell has several states in r²SCAN, and a calculation can end in one that is up to 0.1 eV per atom above the lowest, with another gap and another ranking of the magnetic orders.", "The ground state's moments on neptunium are the spins alone, without the orbital moments that spin–orbit coupling brings. The real moments on neptunium, and their order, may be quite different, or they may vanish.", "r²SCAN puts the filled 5f levels of neptunium too high and the empty ones too low, so the real gap may be much wider than r²SCAN's.", "With spin–orbit coupling a gap in r²SCAN+rVV10 is usually too narrow, so it needn't be nearer the real one than the gap without.", "r²SCAN+rVV10 can choose the wrong magnetic order, or give one to a crystal that really has none."], "caution": "The crystal's structure or ground state is in some doubt; see the notes after the results.", "structure": {"cell": {"a": 6.597, "b": 11.482, "c": 7.794, "beta": 106.4}, "sites": [["Tl", "4g", 0, 0.1656, 0], ["Sc", "4h", 0, 0.333, 0.5], ["Np", "2c", 0, 0, 0.5], ["S", "4i", 0.2795, 0, 0.3083], ["S", "8j", 0.234, 0.1717, 0.6913]], "relaxed_in": "r²SCAN+rVV10", "starting_structure": "a calculated one from the Alexandria database"}, "values": {"sites": {"Tl": {"Vzz_1e21_V_per_m2": -8.69, "asymmetry": 0.07}, "Sc": {"Vzz_1e21_V_per_m2": 0.45, "asymmetry": 0.45, "Vzz_axis": "at 71° to its shortest bond (to S)", "isotope": "45Sc", "quadrupole_coupling_size_MHz": 2.4, "highest_NQR_line_MHz": 0.504}, "Np": {"Vzz_1e21_V_per_m2": null}, "S1": {"Vzz_1e21_V_per_m2": -2.28, "asymmetry": 0.3, "isotope": "33S", "quadrupole_coupling_size_MHz": 3.82, "highest_NQR_line_MHz": 1.94}, "S2": {"Vzz_1e21_V_per_m2": 1.48, "asymmetry": 0.59, "isotope": "33S", "quadrupole_coupling_size_MHz": 2.48, "highest_NQR_line_MHz": 1.31}}}, "ground_state": {"method": "r²SCAN+rVV10", "program": "dft", "energy_above_hull_meV_per_atom": 22, "magnetic_order": "antiferromagnetic", "kind_of_order_is_decided_in_this_method": false}, "notes_on_the_results": {"notes": ["In 10²¹ V/m², Vzz comes out as +16.1 (asymmetry 0.15) at Np. That isn't given as a value, since the f shell may be partly filled, and this calculation can't be relied on for which of its orbitals are filled.", "The remaining notes are on the crystal's structure and ground state.", "The magnetic order is undecided, since the orders that were compared may have ended in different structures or states."]}, "run_times": {"this_property": ["r²SCAN+rVV10 single point with electric field gradients (22 atoms, 90 k-points, spin-polarised): 4.2 min on 16 vCPUs (Intel Xeon)."]}}